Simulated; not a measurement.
{"formula": "K3NS2O6·H2O", "space_group": "P-1", "property": "surface energy and band edges", "of": {"face": "(0 1 -1)", "termination": "O, with 2 O at 0.18 Å beneath it as cut"}, "method": {"name": "r²SCAN on a slab, with HSE06 for the band edges that are marked so", "program": "dft", "known_error": "In our tests on ten faces, ionisation energies were on average 0.4 eV off in HSE06 and 0.8 in r²SCAN, and up to 1.1 and 1.7 too low (MgO), and seven faces' affinities 0.3 and 0.4 eV off on average, and up to 0.9 and 1.2; the surface energy is untested."}, "notes": ["The slab is bare and stoichiometric. A learned potential (PET-OMat) chose its cut and starting positions, from which r²SCAN relaxed it, with its middle held. A reconstruction may have been missed.", "The remaining notes are on the crystal's structure and ground state.", "The gap in r²SCAN is typically 20 to 30% too narrow, by our tests."], "values": {"surface_energy_J_per_m2": 0.2, "ionisation_energy_eV": 5.86, "electron_affinity_eV": 0.34, "ionisation_energy_hse06_eV": 6.63, "electron_affinity_hse06_eV": 0.08, "tensile_surface_stress_averaged_over_directions_N_per_m": 0.3, "outer_atoms_move_out_from_slab_middle_A": {"O": -0.04}}, "structure": {"cell": {"a": 6.727, "b": 7.881, "c": 8.194, "alpha": 98.49, "beta": 91.01, "gamma": 103.4}, "sites": [["K", "2i", 0.1692, 0.169, 0.4255], ["K", "2i", 0.1839, 0.5537, 0.7601], ["K", "2i", 0.2965, 0.1516, 0.9342], ["N", "2i", 0.2525, 0.6229, 0.1243], ["H", "2i", 0.2719, 0.7962, 0.5253], ["H", "2i", 0.4048, 0.9503, 0.6507], ["S", "2i", 0.1842, 0.8066, 0.1475], ["S", "2i", 0.3547, 0.5611, 0.2777], ["O", "2i", 0.0239, 0.808, 0.2686], ["O", "2i", 0.103, 0.8163, 0.9823], ["O", "2i", 0.2162, 0.5541, 0.4167], ["O", "2i", 0.2652, 0.897, 0.6075], ["O", "2i", 0.3609, 0.9587, 0.1999], ["O", "2i", 0.3805, 0.3838, 0.2141], ["O", "2i", 0.4458, 0.317, 0.6698]], "relaxed_in": "r²SCAN", "starting_structure": "a measured one from the Crystallography Open Database", "slab": {"atoms": 90, "thickness_A": 18.1, "surface_cell": {"a": 6.73, "b": 10.5, "gamma": 79.2}}}, "ground_state": {"method": "r²SCAN", "program": "dft", "energy_above_hull_meV_per_atom": 92, "magnetic_order": "none"}, "notes_on_the_results": {"notes": ["The cut breaks 14.4 K–O (2.75 to 2.99 Å) bonds per nm², besides 2.9 K–O (3.09 Å) contacts, for the two new faces together."]}, "run_times": {"this_property": ["The learned potential PET-OMat, first guess at the structure, which DFT may not use (30 atoms): 14 s on 4 vCPUs (AMD EPYC).", "The learned potential PET-OMat, screening and relaxations of candidate slabs, 4 runs: from 4.3 min (at most 128 atoms, 1 face) to 18 min (at most 128 atoms, 14 faces) on 16 vCPUs, summing to 37 min.", "r²SCAN relaxation in a fixed cell, 6 runs (cell with vacuum): from 37 s (60 atoms, 6 k-points, 6 steps) to 1.8 min (90 atoms, 9 k-points, 9 steps) on 16 vCPUs (Intel Xeon), summing to 6.2 min.", "r²SCAN single point, 12 runs: from 9 s (30 atoms, 24 k-points) to 38 s (90 atoms, 6 k-points, cell with vacuum) on 16 vCPUs (Intel Xeon), summing to 4.0 min.", "r²SCAN single point with band energies, 3 runs (90 atoms, cell with vacuum): from 93 s (6 k-points, bands at 17 k-points) to 2.0 min (9 k-points, bands at 20 k-points) on 16 vCPUs (Intel Xeon), summing to 5.3 min.", "r²SCAN single point with band energies, 2 runs (30 atoms, 18 k-points, bands at 1 k-point): 15 s each on 4 vCPUs (Intel Xeon).", "HSE06 single point with band energies (30 atoms, 18 k-points, bands at 1 k-point): 28 s on 16 vCPUs (Intel Xeon).", "HSE06 single point, 3 runs (60 atoms, 4 k-points, cell with vacuum): 53 to 64 s each on 16 vCPUs (Intel Xeon), summing to 3.0 min.", "Together these used 15 vCPU-hours.", "These runs were for 3 cuts of its faces together."]}}